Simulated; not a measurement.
{"formula": "Ca2Ag3AlSn4", "space_group": "P-4m2", "property": "relaxed structure and formation energy", "method": {"name": "r²SCAN", "program": "dft", "known_error": "On alloys and other crystals with few anions or none in our tests, it missed measured formation enthalpies by 0.05 eV per atom and volumes by 1.5% on average. Its competing phases and elements may have used any of our builds. Put on one zero, their energies agreed within 0.13 meV per atom in nine of ten, but about one magnetic run in fifty ended in another state."}, "notes": ["A learned potential took the relaxation's first steps, and DFT finished it. No distortion of lower symmetry was looked for, except any that an order of spins or orbitals brings, so the crystal may be unstable against one.", "The values with spin–orbit coupling rest on a further run, with no atom moved. All the others leave it out.", "The hull is built from a list of measured and predicted phases of these elements, in the same method. Most of those were relaxed by a learned potential and then loosely by DFT, which in a few left the potential's cell as it was.", "In our tests the cohesive energies of 22 transition metals missed by 0.4 eV per atom on average, and a compound carries its elements' errors in proportion.", "The states at the Fermi level are averaged over about 0.1 eV.", "A label such as Ag1 counts that element's sites, in the structure's order.", "The formation energy is relative to fcc Ca, fcc Ag, fcc Al and grey Sn.", "Our list of phases has no other structure of this formula, so none was compared.", "r²SCAN puts grey tin, the reference for Sn, about 0.1 eV per atom too far below white tin, the metal (against the real difference in Mehl et al., arXiv:2010.07168). So a metal's formation energy can be about 0.1 eV too high for each Sn atom, as our fit to measured intermetallics also finds, with a wide scatter. That changes its energy above the hull only where elemental Sn is a competing phase."], "values": {"formation_energy_eV_per_atom": -0.312, "energy_above_hull_meV_per_atom": 43, "cohesive_energy_eV_per_atom": 3.25, "band_gap_eV": 0.0, "states_at_fermi_level_per_eV_per_atom": 0.21, "unenhanced_sommerfeld_coefficient_mJ_per_K2_per_mol_of_atoms": 0.49, "density_g_per_cm3": 6.23, "volume_Å3_per_atom": 24.15, "magnetic_order": "none", "formation_energy_with_spin_orbit_eV_per_atom": -0.312, "band_gap_with_spin_orbit_eV": 0.0, "states_at_fermi_level_with_spin_orbit_per_eV_per_atom": 0.2, "dimensions_of_bonding": 3, "is_polar": false, "nearest_neighbours_Å": {"Ag–Sn": 2.66, "Al–Sn": 2.79, "Ca–Ag": 3.39}, "neighbours": {"Ca": "6 Ag (4 at 3.39 and 2 at 3.79 Å), 8 Sn (4 at 3.42 and 4 at 3.80 Å) and 2 Al at 3.79 Å", "Ag1": "4 Sn at 2.79 Å, 4 Al at 3.13 Å and 4 Ca at 3.79 Å", "Ag2": "5 Sn (1 at 2.66 and 4 at 2.85 Å) and 4 Ca at 3.39 Å", "Al": "4 Sn at 2.79 Å, 4 Ag at 3.13 Å and 4 Ca at 3.79 Å", "Sn1 and Sn2": "4 Ag at 2.85 Å, 4 Sn at 3.13 Å and 4 Ca at 3.80 Å [distorted cuboctahedron]", "Sn3": "3 Ag (1 at 2.66 and 2 at 2.79 Å), 2 Al at 2.79 Å and 4 Ca at 3.42 Å"}, "lowest_mixture_of_other_formulas": [{"formula": "CaSn2", "space_group": "R-3m", "share_of_atoms": 0.6, "formation_energy_eV_per_atom": -0.548, "structure_is_by_analogy": true}, {"formula": "Ag3Al", "space_group": "R3", "share_of_atoms": 0.4, "formation_energy_eV_per_atom": -0.064, "structure_is_from": "the Materials Project"}], "energy_above_that_mixture_meV_per_atom": 43}, "structure": {"cell": {"a": 4.43, "c": 12.303}, "sites": [["Ca", "2g", 0, 0.5, 0.2495], ["Ag", "1a", 0, 0, 0], ["Ag", "2g", 0, 0.5, 0.6458], ["Al", "1b", 0.5, 0.5, 0], ["Sn", "1c", 0.5, 0.5, 0.5], ["Sn", "1d", 0, 0, 0.5], ["Sn", "2g", 0, 0.5, 0.8621]], "relaxed_in": "r²SCAN", "before_relaxation": {"source": "a calculated one from the Alexandria database", "space_group": "P-4m2", "cell": {"a": 4.444, "c": 12.484}, "sites": [["Ca", "2g", 0, 0.5, 0.2491], ["Ag", "1a", 0, 0, 0], ["Ag", "2g", 0, 0.5, 0.6471], ["Al", "1b", 0.5, 0.5, 0], ["Sn", "1c", 0.5, 0.5, 0.5], ["Sn", "1d", 0, 0, 0.5], ["Sn", "2g", 0, 0.5, 0.8618]]}}, "notes_on_the_results": {"notes": ["No lower state came from starting with parallel or opposed spins."]}, "run_times": {"relaxation_and_ground_state": ["The learned potential PET-MAD, first guess at the structure, which DFT may not use (10 atoms): 11 s on 4 vCPUs (AMD EPYC).", "r²SCAN single point, 8 runs: from 14 s (10 atoms, 36 k-points, spin-polarised) to 60 s (20 atoms, 64 k-points, spin-polarised, light settings) on 4 vCPUs (AMD EPYC), summing to 3.4 min.", "r²SCAN single point, 2 runs (20 atoms, 64 k-points, spin-polarised, light settings): 20 to 26 s each on 16 vCPUs (AMD EPYC).", "r²SCAN relaxation (10 atoms, 144 k-points, 6 steps): 32 s on 4 vCPUs (AMD EPYC).", "r²SCAN single point with band energies (10 atoms, 196 k-points, bands at 111 k-points): 17 s on 16 vCPUs (AMD EPYC).", "r²SCAN single point with density of states (10 atoms, 147 k-points, 1,176-point k-mesh for the density of states): 16 s on 16 vCPUs (AMD EPYC).", "r²SCAN+SOC single point with density of states (10 atoms, 147 k-points, 1,176-point k-mesh for the density of states): 43 s on 16 vCPUs (AMD EPYC).", "Together these used 49 vCPU-minutes."]}}